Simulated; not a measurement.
{"material": "Au(001) on BeO(11−20) (wurtzite structure)", "family": "metal films on oxides and halides", "design": {"metal": "Au(001)", "substrate": "BeO(11-20)"}, "interface": "Au(001) on BeO(11−20) (wurtzite structure)", "metal_structure": "fcc", "model": "A clean film on a clean face, at 0 K. It is strained to a common cell with at least six of its atoms to a layer, and never to a smaller one or a multiple of that, even where the two lattices match, so it usually meets the face at many different sites. The work of adhesion is the work to part them, or twice the metal's surface energy if that is less. The contact angle follows from it by the Young–Dupré equation.", "method": "r²SCAN+rVV10 with PAW at 450 eV, in the DFT code. The learned potential PET-MAD searched for the face's reconstruction and the film's placing, and DFT relaxed the lowest that it found, with the ceramic's lower half held and the film's outer layers rigid. There is no dipole correction. Each material's crystal and surface energy, and an insulator's band edges, were calculated once beforehand, and aren't among this design's timed runs.", "check_against_measurements": {"summary": "The work of adhesion was compared with published wetting, mostly read at second hand (Harding 1970, Ogino 1973, Li 1992, Gladkikh 2015, and others). Nearly all is of liquid drops, whose works were divided by 0.78, the median ratio of the liquids' measured tensions to the calculated surface energies. On 46 pairs, changes were 0.73 J/m² off, against 0.84 for predicting none, but changes of substrate alone were no better than predicting none, and Fe, Co and Ni on silica came out about 1 J/m² too low. So the least change is supported only for a change of metal. A single contact angle, fitted to all pairs, does better, at 0.60. Pairs that reacted in the laboratory were left out, though some are allowed here, such as Ti on MgO. The angle was not scored, and the height and the barrier are unchecked. Three pairs that were found later, on Y₂O₃ and BaTiO₃, were missed by 0.4 to 0.6 J/m², and leave those figures nearly as they are. Only 16 of the listed crystals were compared, so the rest are unchecked, as are films of Sb, Bi and compounds.", "properties": {"work of adhesion": {"bar": "missed, with an error in a change of 0.73 J/m² where at most 0.45 was allowed, and 73% of signs right where 80% were needed", "least_change_taken_as_resolved": "0.8 J/m²"}}, "failed": {"a work of adhesion's change between two substrates": "an error in a change of 0.68 J/m², against a bar of 0.45 and 0.60 for predicting no change"}}, "work_of_adhesion_J_per_m2": 0.55, "work_to_part_J_per_m2": 0.55, "work_to_part_before_sides_relax_J_per_m2": 0.57, "work_to_part_by_PET_MAD_J_per_m2": 0.15, "given_back_as_sides_relax_J_per_m2": {"film": 0.0, "ceramic": 0.02}, "contact_angle_degrees": 127, "metal_surface_energy_J_per_m2": 1.39, "ceramic_surface_energy_mean_of_both_faces_J_per_m2": 1.84, "first_layer_above_highest_ceramic_atom_angstrom": 2.69, "first_layer_to_nearest_ceramic_atom": {"Au–Be": {"least_angstrom": 2.96, "mean_angstrom": 3.12, "film_atoms": 12, "film_atoms_near_the_least": 11, "near_means_within_angstrom": 0.35}, "Au–O": {"least_angstrom": 2.69, "mean_angstrom": 3.04, "film_atoms": 12, "film_atoms_near_the_least": 7, "near_means_within_angstrom": 0.35}}, "in_the_top_angstrom_of_a_cell_of_the_bare_face": "2 O and 2 Be", "area_angstrom2": 101.5, "film_principal_strains": [0.0382, -0.0307], "angle_as_laid_between_film_shortest_in_plane_bond_and_face_shortest_repeat_degrees": 14.9, "k_mesh": [4, 2, 1], "electron_barrier_with_HSE06_edges_eV": 5.68, "ceramic_HSE06_gap_on_its_mesh_eV": 9.63, "barrier_range_over_the_middle_atoms_eV": 0.24, "barrier_definition": "The bulk's HSE06 conduction edge, lined up on the electrostatic potential at the slab's middle atoms, less the slab's r²SCAN+rVV10 Fermi level. The range is the span of those atoms' line-ups. That span is between single sites of a thin, relaxed slab, and isn't the mean's error. In 173 test designs the innermost atoms alone moved the mean by at most about 0.25 eV.", "bulk_HSE06_and_r2SCAN_edges_seconds_on_16_CPUs": 11, "structure_relaxed_by_PET_MAD": {"cell_angstrom": [[-4.653, 4.362, 0.0], [-9.307, -13.087, 0.0], [0.0, 0.0, 27.948]], "elements": ["Be", "Be", "Be", "Be", "Be", "O", "O", "O", "O", "O", "Be", "Be", "Be", "Be", "Be", "O", "O", "O", "O", "O", "Be", "Be", "Be", "Be", "Be", "Be", "Be", "Be", "Be", "Be", "O", "O", "O", "O", "O", "O", "O", "O", "O", "O", "Be", "Be", "Be", "Be", "Be", "O", "O", "O", "O", "O", "Be", "Be", "Be", "Be", "Be", "O", "O", "O", "O", "O", "Be", "Be", "Be", "Be", "Be", "Be", "Be", "Be", "Be", "Be", "O", "O", "O", "O", "O", "O", "O", "O", "O", "O", "Be", "Be", "Be", "Be", "Be", "Be", "Be", "Be", "Be", "Be", "O", "O", "O", "O", "O", "O", "O", "O", "O", "O", "Be", "Be", "Be", "Be", "Be", "O", "O", "O", "O", "O", "Be", "Be", "Be", "Be", "Be", "O", "O", "O", "O", "O", "Be", "Be", "Be", "Be", "Be", "Be", "Be", "Be", "Be", "Be", "O", "O", "O", "O", "O", "O", "O", "O", "O", "O", "Au", "Au", "Au", "Au", "Au", "Au", "Au", "Au", "Au", "Au", "Au", "Au", "Au", "Au", "Au", "Au", "Au", "Au", "Au", "Au", "Au", "Au", "Au", "Au", "Au", "Au", "Au", "Au", "Au", "Au", "Au", "Au", "Au", "Au", "Au", "Au", "Au", "Au", "Au", "Au", "Au", "Au", "Au", "Au", "Au", "Au", "Au", "Au"], "positions_angstrom": [[-11.025, -6.655, 5.68], [-6.371, -2.292, 5.68], [-6.371, -6.655, 5.68], [-11.025, -11.017, 5.68], [-1.718, -2.292, 5.68], [-10.878, -8.158, 5.5], [-6.225, -3.795, 5.5], [-6.225, -8.158, 5.5], [-1.571, 0.567, 5.5], [-6.225, 0.567, 5.5], [-7.588, -8.836, 5.682], [-7.588, -0.111, 5.682], [-7.588, -4.474, 5.682], [-12.241, -8.836, 5.682], [-2.934, -0.111, 5.682], [-7.736, -10.339, 5.502], [-7.736, -1.614, 5.502], [-7.736, -5.976, 5.502], [-3.082, 2.748, 5.502], [-3.082, -1.614, 5.502], [-10.066, -4.362, 6.768], [-5.413, -0.0, 6.768], [-5.413, -4.362, 6.768], [-10.066, -8.725, 6.768], [-0.76, -0.0, 6.768], [-8.547, -10.906, 6.768], [-8.547, -2.181, 6.768], [-8.547, -6.544, 6.768], [-3.893, 2.181, 6.768], [-3.893, -2.181, 6.768], [-10.086, -6.011, 6.8], [-5.433, -1.648, 6.8], [-5.433, -6.011, 6.8], [-10.086, -10.373, 6.8], [-5.433, 2.714, 6.8], [-13.181, -8.192, 6.801], [-8.527, -3.83, 6.801], [-8.527, -8.192, 6.801], [-3.874, 0.533, 6.801], [-3.874, -3.83, 6.801], [-10.861, -6.552, 8.177], [-6.208, -2.189, 8.177], [-6.208, -6.552, 8.177], [-10.861, -10.914, 8.177], [-6.208, 2.173, 8.177], [-10.852, -8.197, 8.163], [-6.198, -3.835, 8.163], [-6.198, -8.197, 8.163], [-1.545, 0.528, 8.163], [-6.198, 0.528, 8.163], [-7.752, -8.733, 8.178], [-7.752, -0.008, 8.178], [-7.752, -4.371, 8.178], [-12.405, -8.733, 8.178], [-3.098, -0.008, 8.178], [-7.762, -10.379, 8.164], [-7.762, -1.654, 8.164], [-7.762, -6.016, 8.164], [-3.108, 2.708, 8.164], [-3.108, -1.654, 8.164], [-10.082, -4.368, 9.509], [-5.429, -0.005, 9.509], [-5.429, -4.368, 9.509], [-10.082, -8.73, 9.509], [-0.776, -0.005, 9.509], [-8.531, -10.911, 9.509], [-8.531, -2.186, 9.509], [-8.531, -6.549, 9.509], [-3.878, 2.176, 9.509], [-3.878, -2.186, 9.509], [-10.082, -6.015, 9.509], [-5.429, -1.653, 9.509], [-5.429, -6.015, 9.509], [-10.082, -10.378, 9.509], [-5.429, 2.71, 9.509], [-13.185, -8.196, 9.509], [-8.531, -3.834, 9.509], [-8.531, -8.196, 9.509], [-3.878, 0.528, 9.509], [-3.878, -3.834, 9.509], [-7.751, -8.734, 10.834], [-7.751, -0.009, 10.833], [-7.752, -4.371, 10.832], [-12.405, -8.733, 10.831], [-3.098, -0.008, 10.836], [-10.863, -6.551, 10.831], [-6.209, -2.19, 10.83], [-6.209, -6.553, 10.834], [-10.862, -10.915, 10.834], [-6.209, 2.174, 10.832], [-7.761, -10.377, 10.862], [-7.761, -1.653, 10.865], [-7.76, -6.014, 10.864], [-3.107, 2.71, 10.869], [-3.108, -1.651, 10.862], [-10.852, -8.195, 10.862], [-6.2, -3.834, 10.86], [-6.2, -8.196, 10.867], [-1.547, 0.528, 10.864], [-6.199, 0.53, 10.867], [-8.547, -10.908, 12.24], [-8.548, -2.186, 12.241], [-8.547, -6.544, 12.238], [-3.895, 2.178, 12.247], [-3.895, -2.181, 12.238], [-13.185, -8.191, 12.221], [-8.53, -3.827, 12.225], [-8.529, -8.188, 12.225], [-3.877, 0.538, 12.232], [-3.878, -3.829, 12.221], [-10.065, -4.366, 12.243], [-5.412, -0.001, 12.243], [-5.413, -4.367, 12.235], [-10.064, -8.726, 12.238], [-0.762, -0.003, 12.24], [-10.081, -6.006, 12.222], [-5.43, -1.643, 12.219], [-5.43, -6.013, 12.227], [-10.084, -10.371, 12.225], [-5.429, 2.715, 12.226], [-7.606, -8.833, 13.349], [-7.607, -0.105, 13.343], [-7.591, -4.464, 13.34], [-12.246, -8.824, 13.329], [-2.949, -0.104, 13.356], [-11.013, -6.644, 13.336], [-6.356, -2.289, 13.331], [-6.36, -6.647, 13.354], [-11.004, -11.013, 13.352], [-1.717, -2.282, 13.339], [-7.734, -10.342, 13.514], [-7.729, -1.617, 13.521], [-7.733, -5.974, 13.519], [-3.073, 2.753, 13.53], [-3.087, -1.615, 13.512], [-10.879, -8.153, 13.511], [-6.221, -3.795, 13.506], [-6.23, -8.163, 13.532], [-1.571, 0.564, 13.52], [-6.237, 0.57, 13.527], [-13.535, -3.707, 16.277], [-10.798, -4.375, 16.231], [-12.763, -0.813, 16.263], [-14.29, -6.57, 16.269], [-16.239, -2.957, 16.305], [-17.785, -8.797, 16.277], [-15.061, -9.458, 16.265], [-17.035, -5.928, 16.229], [-18.56, -11.676, 16.257], [-15.829, -12.391, 16.256], [-19.337, -14.552, 16.288], [-21.294, -10.97, 16.264], [-14.499, -1.849, 18.312], [-11.782, -2.593, 18.317], [-9.07, -3.322, 18.3], [-15.285, -4.789, 18.309], [-12.547, -5.485, 18.31], [-18.762, -6.947, 18.305], [-16.047, -7.673, 18.319], [-13.329, -8.418, 18.31], [-19.542, -9.862, 18.31], [-16.816, -10.593, 18.305], [-20.32, -12.758, 18.308], [-17.589, -13.484, 18.313], [-13.528, -3.672, 20.398], [-10.813, -4.399, 20.398], [-12.752, -0.764, 20.398], [-14.304, -6.58, 20.398], [-16.242, -2.945, 20.398], [-17.794, -8.762, 20.398], [-15.079, -9.489, 20.398], [-17.018, -5.854, 20.398], [-18.569, -11.67, 20.398], [-15.855, -12.397, 20.398], [-19.345, -14.578, 20.398], [-21.284, -10.943, 20.398], [-14.497, -1.854, 22.448], [-11.783, -2.582, 22.448], [-9.068, -3.309, 22.448], [-15.273, -4.763, 22.448], [-12.558, -5.49, 22.448], [-18.763, -6.944, 22.448], [-16.049, -7.671, 22.448], [-13.334, -8.398, 22.448], [-19.539, -9.852, 22.448], [-16.824, -10.579, 22.448], [-20.314, -12.761, 22.448], [-17.6, -13.488, 22.448]]}, "structure_relaxed_by_DFT": {"cell_angstrom": [[-4.653, 4.362, 0.0], [-9.307, -13.087, 0.0], [0.0, 0.0, 27.948]], "elements": ["Be", "Be", "Be", "Be", "Be", "O", "O", "O", "O", "O", "Be", "Be", "Be", "Be", "Be", "O", "O", "O", "O", "O", "Be", "Be", "Be", "Be", "Be", "Be", "Be", "Be", "Be", "Be", "O", "O", "O", "O", "O", "O", "O", "O", "O", "O", "Be", "Be", "Be", "Be", "Be", "O", "O", "O", "O", "O", "Be", "Be", "Be", "Be", "Be", "O", "O", "O", "O", "O", "Be", "Be", "Be", "Be", "Be", "Be", "Be", "Be", "Be", "Be", "O", "O", "O", "O", "O", "O", "O", "O", "O", "O", "Be", "Be", "Be", "Be", "Be", "Be", "Be", "Be", "Be", "Be", "O", "O", "O", "O", "O", "O", "O", "O", "O", "O", "Be", "Be", "Be", "Be", "Be", "O", "O", "O", "O", "O", "Be", "Be", "Be", "Be", "Be", "O", "O", "O", "O", "O", "Be", "Be", "Be", "Be", "Be", "Be", "Be", "Be", "Be", "Be", "O", "O", "O", "O", "O", "O", "O", "O", "O", "O", "Au", "Au", "Au", "Au", "Au", "Au", "Au", "Au", "Au", "Au", "Au", "Au", "Au", "Au", "Au", "Au", "Au", "Au", "Au", "Au", "Au", "Au", "Au", "Au", "Au", "Au", "Au", "Au", "Au", "Au", "Au", "Au", "Au", "Au", "Au", "Au", "Au", "Au", "Au", "Au", "Au", "Au", "Au", "Au", "Au", "Au", "Au", "Au"], "positions_angstrom": [[-11.025, -6.655, 5.68], [-6.371, -2.292, 5.68], [-6.371, -6.655, 5.68], [-11.025, -11.017, 5.68], [-1.718, -2.292, 5.68], [-10.878, -8.158, 5.5], [-6.225, -3.795, 5.5], [-6.225, -8.158, 5.5], [-1.571, 0.567, 5.5], [-6.225, 0.567, 5.5], [-7.588, -8.836, 5.682], [-7.588, -0.111, 5.682], [-7.588, -4.474, 5.682], [-12.241, -8.836, 5.682], [-2.934, -0.111, 5.682], [-7.736, -10.339, 5.502], [-7.736, -1.614, 5.502], [-7.736, -5.976, 5.502], [-3.082, 2.748, 5.502], [-3.082, -1.614, 5.502], [-10.066, -4.362, 6.768], [-5.413, 0.0, 6.768], [-5.413, -4.362, 6.768], [-10.066, -8.725, 6.768], [-0.76, 0.0, 6.768], [-8.547, -10.906, 6.768], [-8.547, -2.181, 6.768], [-8.547, -6.544, 6.768], [-3.893, 2.181, 6.768], [-3.893, -2.181, 6.768], [-10.086, -6.011, 6.8], [-5.433, -1.648, 6.8], [-5.433, -6.011, 6.8], [-10.086, -10.373, 6.8], [-5.433, 2.714, 6.8], [-13.181, -8.192, 6.801], [-8.527, -3.83, 6.801], [-8.527, -8.192, 6.801], [-3.874, 0.533, 6.801], [-3.874, -3.83, 6.801], [-10.861, -6.552, 8.177], [-6.208, -2.189, 8.177], [-6.208, -6.552, 8.177], [-10.861, -10.914, 8.177], [-6.208, 2.173, 8.177], [-10.852, -8.197, 8.163], [-6.198, -3.835, 8.163], [-6.198, -8.197, 8.163], [-1.545, 0.528, 8.163], [-6.198, 0.528, 8.163], [-7.752, -8.733, 8.178], [-7.752, -0.008, 8.178], [-7.752, -4.371, 8.178], [-12.405, -8.733, 8.178], [-3.098, -0.008, 8.178], [-7.762, -10.379, 8.164], [-7.762, -1.654, 8.164], [-7.762, -6.016, 8.164], [-3.108, 2.708, 8.164], [-3.108, -1.654, 8.164], [-10.082, -4.368, 9.509], [-5.429, -0.005, 9.509], [-5.429, -4.368, 9.509], [-10.082, -8.73, 9.509], [-0.776, -0.005, 9.509], [-8.531, -10.911, 9.509], [-8.531, -2.186, 9.509], [-8.531, -6.549, 9.509], [-3.878, 2.176, 9.509], [-3.878, -2.186, 9.509], [-10.082, -6.015, 9.509], [-5.429, -1.653, 9.509], [-5.429, -6.015, 9.509], [-10.082, -10.378, 9.509], [-5.429, 2.71, 9.509], [-13.185, -8.196, 9.509], [-8.531, -3.834, 9.509], [-8.531, -8.196, 9.509], [-3.878, 0.528, 9.509], [-3.878, -3.834, 9.509], [-7.753, -8.731, 10.846], [-7.752, -0.007, 10.843], [-7.753, -4.369, 10.844], [-12.407, -8.732, 10.843], [-3.099, -0.006, 10.847], [-10.861, -6.55, 10.842], [-6.207, -2.188, 10.843], [-6.207, -6.55, 10.848], [-10.86, -10.913, 10.847], [-6.207, 2.175, 10.845], [-7.761, -10.38, 10.852], [-7.761, -1.656, 10.856], [-7.76, -6.017, 10.855], [-3.108, 2.707, 10.858], [-3.107, -1.654, 10.851], [-10.853, -8.199, 10.853], [-6.199, -3.837, 10.851], [-6.199, -8.198, 10.857], [-1.546, 0.526, 10.854], [-6.198, 0.527, 10.857], [-8.545, -10.908, 12.245], [-8.544, -2.187, 12.25], [-8.543, -6.545, 12.247], [-3.891, 2.176, 12.25], [-3.889, -2.182, 12.241], [-13.186, -8.195, 12.219], [-8.532, -3.831, 12.225], [-8.531, -8.192, 12.223], [-3.878, 0.533, 12.228], [-3.878, -3.833, 12.218], [-10.069, -4.365, 12.249], [-5.413, -0.002, 12.248], [-5.416, -4.367, 12.243], [-10.067, -8.728, 12.245], [-0.765, -0.003, 12.248], [-10.08, -6.01, 12.219], [-5.427, -1.647, 12.218], [-5.428, -6.016, 12.227], [-10.083, -10.376, 12.224], [-5.428, 2.711, 12.224], [-7.626, -8.825, 13.385], [-7.619, -0.098, 13.368], [-7.606, -4.459, 13.372], [-12.262, -8.818, 13.362], [-2.965, -0.1, 13.39], [-11.004, -6.64, 13.358], [-6.337, -2.284, 13.365], [-6.341, -6.638, 13.393], [-10.986, -11.008, 13.389], [-1.699, -2.272, 13.374], [-7.73, -10.342, 13.498], [-7.72, -1.615, 13.508], [-7.727, -5.975, 13.505], [-3.067, 2.753, 13.511], [-3.08, -1.618, 13.497], [-10.885, -8.153, 13.497], [-6.225, -3.796, 13.494], [-6.235, -8.162, 13.514], [-1.576, 0.561, 13.506], [-6.238, 0.571, 13.508], [-13.536, -3.704, 16.204], [-10.807, -4.395, 16.193], [-12.765, -0.786, 16.206], [-14.302, -6.571, 16.187], [-16.247, -2.953, 16.246], [-17.8, -8.786, 16.213], [-15.079, -9.482, 16.197], [-17.038, -5.894, 16.198], [-18.579, -11.68, 16.187], [-15.848, -12.394, 16.215], [-19.351, -14.57, 16.212], [-21.306, -10.963, 16.22], [-14.499, -1.861, 18.218], [-11.787, -2.595, 18.219], [-9.074, -3.322, 18.218], [-15.285, -4.789, 18.219], [-12.555, -5.49, 18.221], [-18.766, -6.949, 18.219], [-16.048, -7.678, 18.217], [-13.338, -8.41, 18.214], [-19.547, -9.87, 18.217], [-16.825, -10.591, 18.216], [-20.321, -12.767, 18.218], [-17.597, -13.483, 18.218], [-13.529, -3.681, 20.248], [-10.814, -4.408, 20.248], [-12.754, -0.773, 20.248], [-14.305, -6.59, 20.248], [-16.244, -2.954, 20.248], [-17.795, -8.771, 20.248], [-15.08, -9.498, 20.248], [-17.019, -5.863, 20.248], [-18.57, -11.679, 20.248], [-15.856, -12.406, 20.248], [-19.346, -14.588, 20.248], [-21.285, -10.952, 20.248], [-14.498, -1.864, 22.298], [-11.784, -2.591, 22.298], [-9.07, -3.318, 22.298], [-15.274, -4.772, 22.298], [-12.56, -5.499, 22.298], [-18.764, -6.953, 22.298], [-16.05, -7.68, 22.298], [-13.335, -8.407, 22.298], [-19.54, -9.862, 22.298], [-16.825, -10.589, 22.298], [-20.315, -12.77, 22.298], [-17.601, -13.497, 22.298]]}, "run_times": ["search of a film's placings with PET-MAD (188 atoms): 60 s on 16 vCPUs (AMD EPYC).", "r²SCAN+rVV10 relaxation of a slab, 5 runs (48 to 188 atoms): 64 to 599 s each on 16 vCPUs (AMD EPYC, Intel Xeon).", "r²SCAN+rVV10 levels of a slab (188 atoms): 189 s on 16 vCPUs (Intel Xeon)."]}